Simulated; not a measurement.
{"formula": "CuBO2", "space_group": "I-42d", "property": "Bader charges", "method": {"name": "r²SCAN, with Bader's analysis of the density", "program": "our DFT code", "known_error": "In our tests on over 100 crystals, our DFT code's and VASP's mean charges of an element differed by 0.01 e in the median, and by about 0.3 e at most, in perchlorates, where our DFT code's match a calculation with all the electrons."}, "notes": ["A Bader charge is not an oxidation state: in a salt it's usually smaller, and in an alloy it also counts how the atoms share the space.", "Our own script averages the atoms' charges, and gives any maximum of the density on a bond between two like atoms of a non-metal or metalloid to those atoms.", "The remaining notes are on the crystal's structure and ground state.", "r²SCAN binds monovalent Cu in oxides too weakly against divalent Cu and the metal, by about 0.1 eV for each Cu atom in our test against measurement. So it makes Cu₂O unstable against CuO and Cu, though the real one is stable.", "r²SCAN puts Cu's and Ag's filled d levels too high, so such a compound's gap is typically 0.8 to 1.5 eV too narrow, and can close."], "structure": {"cell": {"a": 4.326, "c": 6.856}, "sites": [["Cu", "4a", 0, 0, 0], ["B", "4b", 0, 0, 0.5], ["O", "8d", 0.3695, 0.25, 0.125]], "relaxed_in": "r²SCAN", "starting_structure": "a guess, made by putting other elements into a known structure and scaling its cell"}, "values": {"mean_charges_e": {"Cu": 0.69, "B": 2.44, "O": -1.57}, "mean_basin_volumes_Å3": {"Cu": 10.6, "B": 1.2, "O": 10.1}}, "ground_state": {"method": "r²SCAN", "program": "our DFT code", "energy_above_hull_meV_per_atom": 232, "magnetic_order": "none"}, "run_times": {"this_property": ["Our DFT code, r²SCAN single point with Bader charges (8 atoms, 600 k-points): 17 s on 4 vCPUs (Intel Xeon)."]}}